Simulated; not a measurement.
{"formula": "SrCu2Zn", "space_group": "R3m", "property": "orbital make-up of the electronic states", "method": {"name": "r²SCAN, with Löwdin's projections of the states", "program": "our DFT code", "known_error": "In our tests on 61 crystals, our DFT code and VASP agreed within 0.05 eV on a centre and 1 point on a share nine times in ten, but another choice of orbitals often changes a share by 10 to 60% of itself, and typically moves a centre by 0.1 eV, or by 0.3 for an early metal's d and 0.7 for a metal's p."}, "notes": ["Our DFT code projects the states on free atoms' orbitals, made orthogonal by Löwdin's method, and our own script averages over energy, so counts and shares are approximate.", "A shell's centre is the mean energy of the middle 80% of its filled states, over all its element's atoms, and its marks are the means around their 10% and 90% points. Its count includes its share of the bonds, so a formally empty shell has one too.", "In our tests against measurement (in arXiv:1505.05245 and arXiv:2007.11150), r²SCAN put the d states of Zn and Cd 1.6 to 3.2 eV too high.", "Energies are from the Fermi level, and states are counted down to −12 eV, or −17 for Zn 3d. A shell may have gaps between its marks, so its centre is a mean and needn't be a level. Weight in a distant band can pull a mark far out, and the centre too.", "Densities of states are of both spins, and are converged to about 5%, except beside narrow peaks and in dips. Those at the Fermi level are averaged over about 0.1 eV, so beside a steep edge they take in its tail.", "The empty d shell of Sr is projected on for the shares, and not for the counts.", "The d shell of Sr is wide enough to take in part of the neighbours' states, so its weight at the Fermi level can be too high."], "caution": "Some of these results are doubtful; see the notes after them.", "structure": {"cell": {"a": 4.23, "c": 16.002}, "sites": [["Sr", "3a", 0, 0, 0], ["Cu", "3a", 0, 0, 0.1903], ["Cu", "3a", 0, 0, 0.5046], ["Zn", "3a", 0, 0, 0.8099]], "relaxed_in": "r²SCAN", "starting_structure": "a calculated one from the Alexandria database"}, "values": {"filled_shells": {"Cu 3d": {"electrons_per_atom": 9.8, "centre_eV": -3.1, "lower_mark_eV": -3.9, "upper_mark_eV": -2.3}, "Zn 3d": {"electrons_per_atom": 10.0, "centre_eV": -7.56, "lower_mark_eV": -7.7, "upper_mark_eV": -7.4}}, "states_at_the_fermi_level_per_eV_per_atom": 0.44, "mean_states_per_eV_per_atom_in_ranges_from_the_fermi_level": {"−1.5 to 0 eV": 0.38, "−0.3 to 0 eV": 0.39, "0 to 0.3 eV": 0.51, "0 to 1.5 eV": 0.57}, "shares_at_the_fermi_level_percent": {"Sr 4d": 32, "Cu 3d": 9, "the rest": 58}, "states_at_the_fermi_level_per_eV_per_atom_of_its_element": {"Sr 4d": 0.56, "Cu 3d": 0.083, "Zn 3d": 0.008}}, "ground_state": {"method": "r²SCAN", "program": "our DFT code", "energy_above_hull_meV_per_atom": 24, "magnetic_order": "none"}, "notes_on_the_results": {"notes": ["Within 1.5 eV of the Fermi level the density of states, per eV and atom and averaged over about 0.1 eV, is highest (0.77) at +0.95 eV. Within 1.5 eV of the Fermi level it is lowest (0.32) at −0.65 eV.", "The rest of the states lies in shells that aren't named, such as most elements' outer s, or in no orbital, as between the atoms. At the Fermi level it is so large that the named shells are a poor description. Most metals' empty p shells aren't projected on, so their neighbours' counts and shares take in part of that weight.", "The remaining notes are on the crystal's structure and ground state.", "The crystal lies 24 meV per atom above another structure of this formula, one from OQMD in space group R-3m."]}, "run_times": {"this_property": ["Our DFT code, r²SCAN single point with density of states, 2 runs (4 atoms, 10×10×10 k-mesh, 18×18×18 k-mesh for the density of states): 2.3 min each on 4 vCPUs (Intel Xeon).", "Of these, the runs added for the analysis of the shells (methods run: r²SCAN) used 9.2 vCPU-minutes.", "Of these, the runs added for the analysis of the Fermi level (methods run: r²SCAN) used 9.3 vCPU-minutes.", "A calculation may also rest on runs that weren't added for it."]}}